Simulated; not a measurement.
{"formula": "Ba6Ge2F", "space_group": "P2_1/c", "property": "orbital make-up of the electronic states", "method": {"name": "r²SCAN, with Löwdin's projections of the states", "program": "our DFT code", "known_error": "In our tests on 61 crystals, our DFT code and VASP agreed within 0.05 eV on a centre and 1 point on a share nine times in ten, but another choice of orbitals often changes a share by 10 to 60% of itself, and typically moves a centre by 0.1 eV, or by 0.3 for an early metal's d and 0.7 for a metal's p."}, "notes": ["Our DFT code projects the states on free atoms' orbitals, made orthogonal by Löwdin's method, and our own script averages over energy, so counts and shares are approximate.", "The remaining notes are on the crystal's structure and ground state.", "r²SCAN can give a metal moments that are too large, or that the real one lacks, and can choose the wrong order."], "caution": "The crystal's structure or ground state is in some doubt; see the notes after the results.", "structure": {"cell": {"a": 7.549, "b": 9.126, "c": 12.613, "beta": 125.42}, "sites": [["Ba", "4e", 0.1277, 0.0393, 0.2504], ["Ba", "4e", 0.2136, 0.6826, 0.0658], ["Ba", "4e", 0.3935, 0.159, 0.0617], ["Ge", "4e", 0.3027, 0.1204, 0.7458], ["F", "2a", 0, 0, 0]], "relaxed_in": "r²SCAN", "starting_structure": "a calculated one from the Alexandria database"}, "values": {"filled_shells": null, "shares_at_the_fermi_level_percent": null}, "ground_state": {"method": "r²SCAN", "program": "our DFT code", "energy_above_hull_meV_per_atom": 87, "magnetic_order": "ferromagnetic", "kind_of_order_is_decided_in_this_method": false}, "notes_on_the_results": {"notes": ["A run for this analysis departs from the ground state's: a moment differs by 1.83 μB. So one of the two isn't converged, or they are in different states. For that reason its figures, which follow, don't count as the crystal's values. Filled states per atom, of the shells that this analysis covers, with their centre, and in brackets their mean energies around the 10% and the 90% mark: Ba 5p, 6.0 electrons at −14.48 eV (−14.83 to −14.18); Ge 4s, 1.8 electrons at −7.35 eV (−7.53 to −6.78); Ge 4p, 4.2 electrons at −1.15 eV (−1.84 to −0.55); F 2p, 5.7 electrons at −7.13 eV (−7.17 to −7.07). Energies are from the Fermi level, and states are counted down to −12 eV, or −17 for Ba 5p and Ge 4s. A shell may have gaps between its marks, and a little weight in a distant band can pull either one far out.", "A run for this analysis departs from the ground state's: a moment differs by 1.83 μB. So one of the two isn't converged, or they are in different states. For that reason its figures, which follow, don't count as the crystal's values. States at the Fermi level, per eV and per atom of each element: Ba 5d 0.199, Ge 4s 0.004, Ge 4p 0.101 and F 2p 0.010. So the states there are 73% Ba 5d, 12% Ge 4p, 1% F 2p and 13% in other orbitals. The d shell of Ba is wide enough to take in part of its neighbours' states, so its share can be too high. All the states, of both spins, per eV and atom: 0.181 at the Fermi level. Below it they average 0.296 over 0.3 eV and 0.789 over 1.5 eV, and above it 0.245 and 0.999. Averaged over about 0.1 eV, the curve that gives those means has 0.082 at its own Fermi level, so the figures at the Fermi level depend much on how the states are smeared and sampled. Within 1.5 eV of the Fermi level, and averaged over about 0.1 eV, that density is highest (1.37) at +0.70 eV. It is lowest (0.082) at the Fermi level.", "The remaining notes are on the crystal's structure and ground state.", "The magnetic order is undecided, since the lowest states are too close to rank with confidence."]}, "run_times": {"this_property": ["Our DFT code, r²SCAN single point with density of states, 8 runs (18 atoms, 504-point k-mesh for the density of states, spin-polarised): from 5.7 min (80 k-points) to 17 min (252 k-points) on 16 vCPUs (Intel Xeon), summing to 80 min.", "Of these, the runs added for the analysis of the shells (methods run: r²SCAN) used 12 vCPU-hours.", "Of these, the runs added for the analysis of the Fermi level (methods run: r²SCAN) used 9.3 vCPU-hours.", "A calculation may also rest on runs that weren't added for it."]}}